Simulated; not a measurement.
{"series": "IrF6* + AlH2* → IrF5* + AlH2F*, on the clean faces of conductors", "what_changes": "the face", "about": "These values are gathered from the members' own records, and the series may have further members that aren't given here. A pair of members is compared in the methods that have both. The methods disagree on it if two put it in opposite orders, each by more than any stated margin, and it's otherwise too close to tell if one is within that margin. Signs are counted likewise. A percentage is null where the mean size is within the margin. Agreement between methods doesn't show that they're right.", "quantities": [{"quantity": "the reaction's energy, in eV", "methods_and_checks": ["Plane-wave PAW DFT. rev-vdW-DF2 made the structures and vibrations, from starts that learned potentials proposed, and r²SCAN+rVV10, optB88-vdW and RPBE are single points on those structures. optB88-vdW is close kin to rev-vdW-DF2, so their agreement shows little, and RPBE has no dispersion, so it binds large fragments too weakly. A star marks what is adsorbed. Each fragment is alone in its cell on a clean face, where a film that grows is crowded and rough. Energies are electronic, with no zero-point energy unless they say so. Against 9 binding energies of H, O and small molecules on Ru, Rh and Ir, derived from measurements, the mean absolute error was 0.33 eV (29% of the mean size) in rev-vdW-DF2, 0.49 (43%) in r²SCAN+rVV10, 0.33 (29%) in optB88-vdW and 0.29 (25%) in RPBE. In rev-vdW-DF2, all of them were too strong. RPBE's error is mostly that of NH₃ and two alkanes, which it binds too weakly or not at all. In rev-vdW-DF2, 7 differences between them of over 0.2 eV (0.61 on average) were 25% off, and 100% had the right sign. So rev-vdW-DF2 missed our pass mark (0.2 eV and 25%, with differences under 50% off and 85% right in sign). Trends between faces are barely tested. No measured case had a halogen, a precursor or a large ligand, or was on Mo or a compound. In all 26 whole reactions that were checked against tabulated enthalpies (of metal halides, carbonyls and RuO₄), all four methods put the way from the gaseous precursor to the film too far uphill, by a mean 1.6 to 1.9 eV a molecule (47% to 57% of the mean size). Their spread doesn't show this error, and how it's shared among the steps is unknown."], "members": [{"member": "Ir(111)", "note": "IrF6* is taken as it lands from the gas, with no full bond from its Ir to the slab. A form with one may be much lower, and may be the one in which it lands on another face. AlH2* is 0.24 eV higher in rev-vdW-DF2 in the lowest pose found with no bond past the usual limit. ", "rev-vdW-DF2": -3.14, "r²SCAN+rVV10": -3.41, "optB88-vdW": -3.03, "RPBE": -2.76}, {"member": "IrAl(110)", "note": "IrF6* is taken as it lands from the gas, with no full bond from its Ir to the slab. A form with one may be much lower, and may be the one in which it lands on another face. IrF6* moves an atom of the slab by 1.48 Å, so it doesn't simply lie on the face as that was cut. AlH2* is 0.77 eV higher in rev-vdW-DF2 in the lowest pose found with no bond past the usual limit. AlH2F* is 1.47 eV higher in rev-vdW-DF2 in the lowest pose found with no bond past the usual limit.", "rev-vdW-DF2": -3.48, "r²SCAN+rVV10": -3.53, "optB88-vdW": -3.3, "RPBE": -3.73}], "agreement": {"margin": 0.05, "all methods but RPBE": {"on_each_member's_sign": {"agree": 2, "disagree": 0}, "on_each_pair's_order": {"agree": 1, "disagree": 0}}, "all methods": {"on_each_member's_sign": {"agree": 2, "disagree": 0}, "on_each_pair's_order": {"agree": 1, "disagree": 0}}, "r²SCAN+rVV10 against rev-vdW-DF2": {"on_each_member's_sign": {"agree": 2, "disagree": 0}, "on_each_pair's_order": {"agree": 1, "disagree": 0}, "mean_difference": -0.16, "mean_absolute_difference_as_percent_of_the_mean_size": 4.8, "mean_absolute_difference_in_changes_between_members_as_percent_of_their_mean_size": 64.7}, "optB88-vdW against rev-vdW-DF2": {"on_each_member's_sign": {"agree": 2, "disagree": 0}, "on_each_pair's_order": {"agree": 1, "disagree": 0}, "mean_difference": 0.145, "mean_absolute_difference_as_percent_of_the_mean_size": 4.4, "mean_absolute_difference_in_changes_between_members_as_percent_of_their_mean_size": 20.6}, "RPBE against rev-vdW-DF2": {"on_each_member's_sign": {"agree": 2, "disagree": 0}, "on_each_pair's_order": {"agree": 1, "disagree": 0}, "mean_difference": 0.065, "mean_absolute_difference_as_percent_of_the_mean_size": 9.5, "mean_absolute_difference_in_changes_between_members_as_percent_of_their_mean_size": 185.3}}}]}